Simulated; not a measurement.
{"formula": "PtSO4", "space_group": "Ibam", "property": "one free layer's structure and bands, and the energy to peel it off the crystal", "method": {"name": "r²SCAN+rVV10, with HSE06 for the gap that is marked so", "program": "dft", "known_error": "In our tests its exfoliation energies lay within the wide scatter of measurements for three crystals and 35% under the one measurement for a fourth, the gaps of 11 monolayers were on average a fifth narrower than tunnelling spectra give on a substrate (which itself narrows them), and the ionisation energies of three dichalcogenides were within 0.15 eV of the usual values on a substrate, so that with the narrow gaps their affinities came out 0.4 to 0.6 eV too large, while wide-gap BN's ionisation energy was 1.5 eV too small. Those tests were all without HSE06."}, "notes": ["X lies along the layer's a, and Y along its b.", "The layer's other figures leave out spin–orbit coupling.", "The shortest contact between the crystal's layers is O–O.", "The layer was relaxed with about 14 Å of vacuum between its images, keeping its symmetry, and wasn't tested for distortions or unstable vibrations. Its cell is converged to about 0.3% by its stress, with any steps made between relaxations in fixed cells.", "The space group and the ground state are the bulk crystal's, as are the sizes of the errors in the later notes, though their warnings about the method hold for the layer too.", "The remaining notes are on the crystal's structure and ground state.", "In our tests on compounds of Rh, Ir, Pd, Pt or Au with oxygen or a halogen, the gap in r²SCAN+rVV10 was typically 30 to 50% narrower than HSE06's, which may itself be too wide."], "caution": "Some of these results are doubtful; see the notes after them.", "values": {"exfoliation_energy_meV_per_Å2": 19.5, "exfoliation_energy_meV_per_atom": 58, "layer_band_gap_eV": 1.82, "layer_gap_is_direct": null, "layer_least_direct_gap_eV": 1.86, "layer_least_direct_gap_at": "Γ", "layer_band_gap_hse06_eV": 3.24, "layer_band_gap_with_spin_orbit_eV": 1.72, "layer_ionisation_energy_eV": 7.27, "layer_electron_affinity_eV": 5.45, "layer_magnetic_order": "none", "layer_thickness_between_outermost_nuclei_Å": 1.82, "layer_strain_when_freed_percent": {"least": -0.2, "greatest": -0.1}, "layer_spacing_in_the_crystal_Å": 4.14, "shortest_contact_between_layers_Å": 2.89}, "structure": {"free_layer": {"layer_group_in_its_standard_setting": "pmaa", "cell": {"a": 4.058, "b": 8.796, "gamma": 90.0}, "columns": ["element", "x", "y", "height_Å"], "atoms": [["Pt", 0.0, 0.0, 0.0], ["Pt", 0.0, 0.5, 0.0], ["S", 0.5, 0.25, 0.0], ["S", 0.5, 0.75, 0.0], ["O", 0.2939, 0.3446, -0.911], ["O", 0.2939, 0.6554, -0.911], ["O", 0.7061, 0.1554, -0.911], ["O", 0.7061, 0.8446, -0.911], ["O", 0.2939, 0.1554, 0.911], ["O", 0.2939, 0.8446, 0.911], ["O", 0.7061, 0.3446, 0.911], ["O", 0.7061, 0.6554, 0.911]], "relaxed_in": "r²SCAN+rVV10"}, "bulk_crystal": {"cell": {"a": 4.067, "b": 8.272, "c": 8.808}, "sites": [["Pt", "4c", 0, 0, 0], ["S", "4b", 0.5, 0, 0.25], ["O", "16k", 0.2057, 0.3904, 0.155]], "relaxed_in": "r²SCAN+rVV10", "starting_structure": "a calculated one from the Open Quantum Materials Database"}}, "ground_state": {"method": "r²SCAN+rVV10", "program": "dft", "energy_above_hull_meV_per_atom": 13, "magnetic_order": "none"}, "notes_on_the_results": {"notes": ["The layer's gap comes out indirect, with its valence top at X and its conduction bottom at Γ, but by under 0.1 eV, too little for the method to settle.", "In HSE06, by the DFT code, at the same positions and without spin–orbit coupling, the layer's gap is 3.24 eV, direct or nearly so. The crystal's gap in HSE06 is 3.11 eV.", "In the DFT code's r²SCAN+rVV10, the layer's gap is 1.72 eV with spin–orbit coupling and 1.82 eV without.", "The remaining notes are on the crystal's structure and ground state.", "The crystal lies 13 meV per atom above another structure of this formula, one from OQMD in space group P4_2/m."]}, "run_times": {"this_property": ["r²SCAN+rVV10 single point, 11 runs (12 atoms): from 13 s (126 k-points) to 19 s (18 k-points, cell with vacuum) on 4 vCPUs (AMD EPYC), summing to 2.8 min.", "r²SCAN+rVV10 single point, 2 runs (12 atoms, 126 k-points): 5 to 7 s each on 16 vCPUs (AMD EPYC).", "r²SCAN+rVV10 relaxation in a fixed cell, 4 runs (12 atoms, 18 k-points, cell with vacuum): from 15 s (4 steps) to 24 s (5 steps) on 4 vCPUs (AMD EPYC), summing to 75 s.", "r²SCAN+rVV10 single point with band energies, 2 runs (12 atoms, bands at 42 k-points, cell with vacuum): 9 s (16 k-points) and 11 s (18 k-points) on 16 vCPUs (AMD EPYC).", "r²SCAN+rVV10 single point with band energies, 2 runs (12 atoms, bands at 13 k-points, cell with vacuum): 25 s (18 k-points) and 28 s (16 k-points) on 4 vCPUs (AMD EPYC).", "HSE06 single point with band energies (12 atoms, 24 k-points, bands at 1 k-point, cell with vacuum): 20 s on 32 vCPUs (AMD EPYC).", "HSE06 single point with band energies (12 atoms, 81 k-points, bands at 4 k-points): 15 s on 16 vCPUs (AMD EPYC).", "r²SCAN+rVV10+SOC single point with band energies (12 atoms, 12 k-points, bands at 12 k-points, cell with vacuum): 13 s on 16 vCPUs (AMD EPYC).", "Together these used 47 vCPU-minutes."]}}